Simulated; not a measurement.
{"formula": "NaAl5Ti2O12", "space_group": "Pbam", "property": "surface energy and band edges", "of": {"face": "(1 0 0)", "termination": "O, with Ti at 0.83 Å, Al at 1.55 Å and 2 O at 2.07 Å beneath it as cut"}, "method": {"name": "r²SCAN on a slab, with HSE06 for the band edges that are marked so", "program": "dft", "known_error": "In our tests on ten faces, ionisation energies were on average 0.4 eV off in HSE06 and 0.8 in r²SCAN, and up to 1.1 and 1.7 too low (MgO), and seven faces' affinities 0.3 and 0.4 eV off on average, and up to 0.9 and 1.2; the surface energy is untested."}, "notes": ["The band edges are the crystal's own, and leave out the face's states in the gap.", "The cut isn't flat, but goes round some atoms.", "The cut breaks 8.9 Al–O (1.77 to 1.88 Å) and 4.5 Ti–O (1.81 Å) bonds per nm², for the two new faces together.", "The slab is bare and stoichiometric. A learned potential (PET-OMat) chose its cut and starting positions, from which r²SCAN relaxed it, with its middle held. A reconstruction may have been missed.", "The remaining notes are on the crystal's structure and ground state.", "In a wide-gap oxide of Ti, V, Nb, Ta, Mo or W, the gap in r²SCAN is typically 0 to 15% below the measured edge of absorption, by our tests."], "caution": "Some of these results are doubtful; see the notes after them.", "values": {"surface_energy_J_per_m2": 1.94, "ionisation_energy_eV": 8.49, "electron_affinity_eV": 5.25, "ionisation_energy_hse06_eV": 9.3, "electron_affinity_hse06_eV": 4.79, "gap_at_face_eV": 2.03, "filled_surface_states_above_valence_top_eV": 1.11, "empty_surface_states_below_conduction_bottom_eV": 0.11, "tensile_surface_stress_averaged_over_directions_N_per_m": -2.1, "outer_atoms_move_out_from_slab_middle_A": {"O": 0.21}}, "structure": {"cell": {"a": 9.074, "b": 15.354, "c": 2.915}, "sites": [["Na", "2a", 0, 0, 0], ["Al", "2d", 0, 0.5, 0.5], ["Al", "4g", 0.1877, 0.3533, 0], ["Al", "4h", 0.0137, 0.8014, 0.5], ["Ti", "4g", 0.2328, 0.6428, 0], ["O", "4g", 0.1077, 0.5506, 0], ["O", "4g", 0.1051, 0.2472, 0], ["O", "4g", 0.1175, 0.8521, 0], ["O", "4h", 0.141, 0.7049, 0.5], ["O", "4h", 0.1317, 0.4058, 0.5], ["O", "4h", 0.131, 0.1053, 0.5]], "relaxed_in": "r²SCAN", "starting_structure": "a measured one from the Crystallography Open Database", "slab": {"atoms": 120, "thickness_A": 27.2, "surface_cell": {"a": 2.92, "b": 15.35, "gamma": 90.0}}}, "ground_state": {"method": "r²SCAN", "program": "dft", "energy_above_hull_meV_per_atom": 0, "magnetic_order": "none"}, "notes_on_the_results": {"notes": ["Relaxing forms new Al–O bonds of 1.77 Å in place of severed ones.", "It moves Al atoms by up to 1.8 Å, so the values are of a face that has rearranged, and may no longer end as it was cut."]}, "run_times": {"this_property": ["The learned potential PET-OMat, first guess at the structure, which DFT may not use (40 atoms): 15 s on 4 vCPUs (AMD EPYC).", "The learned potential PET-OMat, screening and relaxations of candidate slabs, 5 runs: from 2.8 min (at most 128 atoms, 1 face) to 14 min (at most 200 atoms, 6 faces) on 16 vCPUs, summing to 29 min.", "r²SCAN relaxation in a fixed cell, 4 runs (cell with vacuum): from 16 s (80 atoms, 6 k-points, 5 steps) to 3.3 min (120 atoms, 12 k-points, 10 steps) on 16 vCPUs, summing to 6.9 min.", "r²SCAN single point, 15 runs: from 14 s (80 atoms, 24 k-points) to 34 min (200 atoms, 38 k-points, cell with vacuum) on 16 vCPUs, summing to 62 min.", "r²SCAN single point, 3 runs (40 atoms): from 36 s (35 k-points) to 79 s (42 k-points) on 4 vCPUs (Intel Xeon), summing to 2.6 min.", "r²SCAN single point with band energies, 2 runs (cell with vacuum): 2.2 min (160 atoms, 12 k-points, bands at 18 k-points) and 5.5 min (120 atoms, 14 k-points, bands at 27 k-points) on 16 vCPUs.", "r²SCAN single point with band energies (40 atoms, 24 k-points, bands at 1 k-point): 33 s on 4 vCPUs (Intel Xeon).", "HSE06 single point with band energies (40 atoms, 24 k-points, bands at 1 k-point): 43 s on 16 vCPUs (Intel Xeon).", "HSE06 single point, 2 runs (80 atoms, cell with vacuum): 65 s (5 k-points) and 74 s (6 k-points) on 16 vCPUs (AMD EPYC).", "Together these used 29 vCPU-hours.", "These runs were for 5 cuts of its faces together."]}}